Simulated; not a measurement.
{"formula": "K2LiAgF6", "space_group": "Fm-3m", "property": "effective masses", "method": {"name": "r²SCAN without spin–orbit coupling or phonons, as the bare bands' conductivity masses, averaged over each edge's carriers at 300 K", "program": "Our DFT code and BoltzTraP2 26.3.1"}, "notes": ["The distance to the next band is the least at one k-point, among the states within 0.1 eV of the edge.", "The masses are averaged over magnetic domains.", "The moments are held in their order, which a real crystal may have lost at 300 K. Another order, even of nearly the same energy, can halve or double a heavy mass.", "The remaining notes are on the crystal's structure and ground state.", "r²SCAN can choose the wrong magnetic order, or give one to a crystal that really has none."], "caution": "Some of these results are doubtful; see the notes after them.", "structure": {"cell": {"a": 8.163}, "sites": [["K", "8c", 0.25, 0.25, 0.25], ["Li", "4a", 0, 0, 0], ["Ag", "4b", 0.5, 0.5, 0.5], ["F", "24e", 0.2468, 0, 0]], "relaxed_in": "r²SCAN", "starting_structure": "a calculated one from the Alexandria database"}, "values": {"electron_mass_mₑ": 5.3, "electron_density_of_states_mass_mₑ": 4.9, "effective_density_of_conduction_states_at_300_K_per_cm3": 2.7e+20, "distance_to_the_next_conduction_band_of_its_spin_eV": 0.09, "hole_mass_mₑ": 3.0, "hole_density_of_states_mass_mₑ": 4.6, "effective_density_of_valence_states_at_300_K_per_cm3": 2.5e+20, "distance_to_the_next_valence_band_of_its_spin_eV": 0.2}, "ground_state": {"method": "r²SCAN", "program": "our DFT code", "energy_above_hull_meV_per_atom": 0, "magnetic_order": "antiferromagnetic"}, "repeats": [{"of": "a calculation of effective masses", "report": ["Carrier masses, on the structure that our DFT code relaxed, by BoltzTraP2 on VASP's bands in r²SCAN without spin–orbit coupling, whose gap is 1.16 eV. They are averaged over the carriers in all of a band edge's valleys at 300 K, with one relaxation time, and over magnetic domains.", "Electrons: 5.33 mₑ in all directions. Their density-of-states mass, with all bands and valleys, is 4.95 mₑ. At the edge's own wavevector, the next band of its spin lies 0.25 eV higher. Among the states within 0.1 eV of the edge, that vertical distance falls to about 0.09 eV.", "Holes: 3.03 mₑ in all directions. Their density-of-states mass, with all bands and valleys, is 4.63 mₑ. At the edge's own wavevector, the next band of its spin lies 0.37 eV lower. Among the states within 0.1 eV of the edge, that vertical distance falls to about 0.20 eV.", "The magnetic cell is twice as large as the crystal's primitive cell. That folds the bands, so the next band can be the same one, brought from another wavevector.", "Each run chooses its own uniform k-mesh, which here has 245 points, so part of any difference from another run may be the mesh's."], "run_times": {"this_calculation": ["BoltzTraP2, band interpolation and Boltzmann transport (20 atoms, 8 bands, 199 irreducible k-points): 3 s on 4 vCPUs (AMD EPYC)."]}}], "notes_on_the_results": {"notes": ["The gap of these bands, 1.15 eV, is well under HSE06's, 2.68, so their edges may be other states than the real ones, or have other shapes.", "The magnetic cell is twice as large as the crystal's primitive cell. That folds the bands, so the next band can be the same one, brought from another wavevector.", "The remaining notes are on the crystal's structure and ground state.", "Without a U, the gap in r²SCAN of a compound with moments on an open d shell can be several times too narrow."], "on_the_method": {"known_error": "We have no test on magnets or on bands as narrow as its electrons', whose masses depend strongly on the functional, and whose real carriers often hop as small polarons."}}, "run_times": {"this_property": ["Our DFT code, r²SCAN single point with band energies, 5 runs (20 atoms, 216 k-points, spin-polarised): from 9 s (bands at 1 k-point) to 39 s (bands at 320 k-points) on 16 vCPUs, summing to 2.2 min.", "BoltzTraP2, band interpolation and Boltzmann transport (20 atoms, 8 bands, 199 irreducible k-points): 3 s on 4 vCPUs (AMD EPYC).", "Together these used 36 vCPU-minutes."]}}